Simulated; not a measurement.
{"formula": "Rb2KGaBi2", "space_group": "Ibam", "property": "band gap", "method": {"name": "HSE06, without phonons or spin–orbit coupling, but for the values that name the coupling", "program": "dft", "known_error": "In our tests on 56 compounds of Tl, Pb or Bi, HSE06 without spin–orbit coupling missed the measured gap by 0.5 eV on average, and was usually too wide."}, "notes": ["HSE06's band edges were sought on its k-mesh, at points where the ground state's bands lie at or near their edges, and where its own levels pointed to a narrower gap. So a place that symmetry doesn't fix is usually taken from those bands, and is only rough.", "The change that spin–orbit coupling makes to the gap is from HSE06 made self-consistent with it.", "The gap with the coupling is the one to compare with measurement.", "In our tests on 16 gaps under 4 eV, HSE06 with the coupling was 0.2 eV narrower than measured on average, and it can be 1 eV narrower in an ionic crystal.", "Coordinates of k are in the reciprocal axes of the conventional cell.", "The remaining notes are on the crystal's structure and ground state.", "The ground state's two gaps alone don't show whether spin–orbit coupling has inverted the bands."], "caution": "Some of these results are doubtful; see the notes after them.", "structure": {"cell": {"a": 8.327, "b": 15.658, "c": 7.484}, "sites": [["Rb", "8j", 0.2203, 0.3308, 0], ["K", "4a", 0, 0, 0.25], ["Ga", "4b", 0.5, 0, 0.25], ["Bi", "8j", 0.1879, 0.593, 0]], "relaxed_in": "r²SCAN+rVV10", "starting_structure": "a calculated one from the Alexandria database"}, "values": {"band_gap_eV": 0.6, "gap_type": "indirect", "valence_top_at": "near k = (0, 0, 0.31)", "conduction_bottom_at": "Γ", "least_direct_gap_eV": 0.68, "least_direct_gap_at": "Γ", "band_gap_with_spin_orbit_eV": 0.13, "gap_type_with_spin_orbit": "direct, or nearly so", "least_direct_gap_with_spin_orbit_eV": 0.13}, "ground_state": {"method": "r²SCAN+rVV10", "program": "dft", "energy_above_hull_meV_per_atom": 15, "band_gap_eV": 0.45, "band_gap_with_spin_orbit_eV": 0.07, "magnetic_order": "none"}, "notes_on_the_results": {"notes": ["At their nearest, the two edges' k-points lie 0.26 Å⁻¹ apart.", "In so narrow a gap the coupling may have inverted the bands, which this calculation doesn't check."]}, "run_times": {"this_property": ["HSE06 single point with band energies (12 atoms, 32 k-points, bands at 7 k-points): 69 s on 32 vCPUs (Intel Xeon).", "HSE06 single point with band energies, 2 runs (12 atoms): 42 s (3×3×3 k-mesh, bands at 9 k-points) and 50 s (16 k-points, bands at 7 k-points) on 16 vCPUs (Intel Xeon).", "HSE06+SOC single point with band energies, 4 runs (12 atoms, 3×3×3 k-mesh): from 3.2 min (bands at 2 k-points) to 5.2 min (bands at 4 k-points) on 32 vCPUs (Intel Xeon), summing to 16 min.", "Together these used 9.7 vCPU-hours."]}}